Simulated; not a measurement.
{"formula": "LiBS3", "space_group": "Pnma", "property": "relaxed structure and formation energy", "method": {"name": "r²SCAN", "program": "dft", "known_error": "On compounds other than oxides and halides in our tests, it missed measured formation enthalpies by 0.06 eV per atom and volumes by 1.6% on average. Its competing phases and elements may have used any of our builds. Put on one zero, their energies agreed within 0.13 meV per atom in nine of ten, but about one magnetic run in fifty ended in another state."}, "notes": ["A learned potential took the relaxation's first steps, and DFT finished it. No distortion of lower symmetry was looked for, except any that an order of spins or orbitals brings, so the crystal may be unstable against one.", "The hull is built from a list of measured and predicted phases of these elements, in the same method. Most of those were relaxed by a learned potential and then loosely by DFT, which in a few left the potential's cell as it was.", "A label such as S1 counts that element's sites, in the structure's order.", "The formation energy is relative to bcc Li, α-rhombohedral B and orthorhombic S₈.", "The gap in r²SCAN is typically 20 to 30% too narrow, by our tests."], "caution": "Some of these results are doubtful; see the notes after them.", "structure": {"cell": {"a": 5.562, "b": 9.073, "c": 6.369}, "sites": [["Li", "4a", 0, 0, 0], ["B", "4c", 0.0098, 0.25, 0.3967], ["S", "4c", 0.3632, 0.25, 0.3765], ["S", "8d", 0.0867, 0.5866, 0.4243]], "relaxed_in": "r²SCAN", "before_relaxation": {"source": "a calculated one from the Alexandria database", "space_group": "Pnma", "cell": {"a": 5.579, "b": 9.091, "c": 6.451}, "sites": [["Li", "4a", 0, 0, 0], ["B", "4c", 0.0092, 0.25, 0.3954], ["S", "4c", 0.362, 0.25, 0.3745], ["S", "8d", 0.0857, 0.5873, 0.4254]]}}, "values": {"formation_energy_eV_per_atom": -0.715, "energy_above_hull_meV_per_atom": 33, "cohesive_energy_eV_per_atom": 4.04, "band_gap_eV": 1.51, "gap_is_direct": false, "least_direct_gap_eV": 1.67, "density_g_per_cm3": 2.35, "volume_Å3_per_atom": 16.07, "magnetic_order": "none", "dimensions_of_bonding": 3, "is_polar": false, "nearest_neighbours_Å": {"B–S": 1.92, "Li–S": 2.48}, "neighbours": {"Li": "6 S (2 at 2.48, 2 at 2.52 and 2 at 2.85 Å) [LiS₆ octahedron, uneven bonds, angles 83 to 97°; 2 more S at 3.39 Å]", "B": "4 S (1 at 1.92, 2 at 1.95 and 1 at 1.97 Å)", "S1": "2 B at 1.92 and 1.97 Å (119° apart) and 2 Li at 2.52 Å", "S2": "1 B at 1.95 Å, 1 S at 2.08 Å (B–S–S 100°) and 2 Li at 2.48 and 2.85 Å"}, "lowest_mixture_of_other_formulas": [{"formula": "Li2B2S5", "space_group": "C2/c", "share_of_atoms": 0.9, "formation_energy_eV_per_atom": -0.832, "structure_is_by_analogy": true}, {"formula": "S", "share_of_atoms": 0.1}], "energy_above_that_mixture_meV_per_atom": 33}, "notes_on_the_results": {"notes": ["Through its 6 S, Li shares corners with 6 Li (Li–S–Li 105 to 128°) and 8 B. Through its 4 S, B shares corners with 8 Li and 2 B (B–S–B 119°).", "The Li₂B₂S₅ in the mixture lies 7 meV per atom below a measured form, which is in space group Cmcm (COD 1510745).", "Learned potentials relaxed some other structures of this formula and put them higher, and DFT didn't calculate them, so one may still be lower. The nearest is in space group P2_1/c, and is estimated to lie about 55 meV per atom higher.", "The relaxed crystal is itself among the listed phases, one from Alexandria.", "No moments survive from a start with parallel spins.", "The band gap is indirect, from Γ to the zone-boundary point k = (0.5, 0, 0.5). The least direct gap lies at a point near k = (0.28, 0, 0). Here k is in the reciprocal axes of the conventional cell."]}, "run_times": {"relaxation_and_ground_state": ["The learned potential PET-MAD, first guess at the structure, which DFT may not use (20 atoms): 15 s on 4 vCPUs (AMD EPYC).", "r²SCAN single point, 2 runs (20 atoms): 9 s (36 k-points, spin-polarised) and 23 s (120 k-points) on 4 vCPUs.", "r²SCAN relaxation (20 atoms, 36 k-points, 5 steps): 9 s on 16 vCPUs (Intel Xeon).", "r²SCAN single point with band energies (20 atoms, 36 k-points, bands at 73 k-points): 12 s on 16 vCPUs (Intel Xeon).", "r²SCAN single point with band energies (20 atoms, 36 k-points, bands at 23 k-points): 10 s on 4 vCPUs (Intel Xeon).", "Together these used 9.4 vCPU-minutes."]}}